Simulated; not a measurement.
{"formula": "LaSb3Se6", "space_group": "P2_1/m", "property": "electric field gradients and quadrupole couplings", "method": {"name": "r²SCAN+rVV10", "program": "dft", "known_error": "In our tests on 74 crystals, 83 quadrupole couplings of various elements lay typically 10% from the measured ones, and within 25% four times in five, though small ones can be far off."}, "notes": ["The gradients are for atoms at rest. Vzz is the tensor's principal value of largest size. A coupling is the size of eQVzz/h, for the isotope's tabulated quadrupole moment Q (Stone, IAEA, INDC(NDS)-0833, 2021). A site's number counts its element's sites in the structure's order.", "Spin–orbit coupling is left out, which can move the gradients at and beside Sb. In our tests it moved some heavy elements' by next to nothing, and Bi's in Bi₂Se₃ by over half.", "The remaining notes are on the crystal's structure and ground state.", "Without spin–orbit coupling, a narrow gap in r²SCAN+rVV10 of a compound of Sb, Te, Hg or Tl can be too wide as well as too narrow."], "caution": "Some of these results are doubtful; see the notes after them.", "values": {"sites": {"La": {"Vzz_1e21_V_per_m2": -3.54, "asymmetry": 0.05, "isotope": "139La", "quadrupole_coupling_size_MHz": 17.6, "highest_NQR_line_MHz": 3.78}, "Sb1": {"Vzz_1e21_V_per_m2": -10.1, "asymmetry": 0.39, "Vzz_axis": "at 47° to its shortest bond (to Se)", "isotope": "121Sb", "quadrupole_coupling_size_MHz": 133, "highest_NQR_line_MHz": 38.8}, "Sb2": {"Vzz_1e21_V_per_m2": -13.2, "asymmetry": 0.21, "Vzz_axis": "at 43° to its shortest bond (to Se)", "isotope": "121Sb", "quadrupole_coupling_size_MHz": 174, "highest_NQR_line_MHz": 51.7}, "Sb3": {"Vzz_1e21_V_per_m2": -17.9, "asymmetry": 0.12, "Vzz_axis": "at 14° to its shortest bond (to Se)", "isotope": "121Sb", "quadrupole_coupling_size_MHz": 236, "highest_NQR_line_MHz": 70.5}, "Se1": {"Vzz_1e21_V_per_m2": -7.62, "asymmetry": 0.88}, "Se2": {"Vzz_1e21_V_per_m2": -30.5, "asymmetry": 0.39}, "Se3": {"Vzz_1e21_V_per_m2": -25.3, "asymmetry": 0.33}, "Se4": {"Vzz_1e21_V_per_m2": 20.6, "asymmetry": 0.55}, "Se5": {"Vzz_1e21_V_per_m2": 24.0, "asymmetry": 0.45}, "Se6": {"Vzz_1e21_V_per_m2": -11.6, "asymmetry": 0.62}}}, "structure": {"cell": {"a": 12.134, "b": 4.048, "c": 12.12, "beta": 104.7}, "sites": [["La", "2e", 0.1874, 0.25, 0.0328], ["Sb", "2e", 0.3384, 0.25, 0.4347], ["Sb", "2e", 0.5984, 0.25, 0.1517], ["Sb", "2e", 0.9625, 0.25, 0.6946], ["Se", "2e", 0.1252, 0.25, 0.4639], ["Se", "2e", 0.2521, 0.25, 0.7936], ["Se", "2e", 0.5982, 0.25, 0.4157], ["Se", "2e", 0.6133, 0.25, 0.9392], ["Se", "2e", 0.776, 0.25, 0.7639], ["Se", "2e", 0.9669, 0.25, 0.1176]], "relaxed_in": "r²SCAN+rVV10", "starting_structure": "a calculated one from the Open Quantum Materials Database"}, "ground_state": {"method": "r²SCAN+rVV10", "program": "dft", "energy_above_hull_meV_per_atom": 10, "magnetic_order": "none"}, "notes_on_the_results": {"notes": ["By Löwdin's projections, Sb1's p orbital along the axis of Vzz holds 0.88 electrons, and the two across it 0.79 each on average; Sb2's p orbital along the axis of Vzz holds 0.91 electrons, and the two across it 0.79 each on average; Sb3's p orbital along the axis of Vzz holds 0.89 electrons, and the two across it 0.78 each on average. These counts move charge from anions to cations, so they compare only between sites with like neighbours, and to about 0.03 electron. In our tests an imbalance of under 0.2 electron followed the gradient poorly.", "Where the asymmetry is near 1, Vzz's sign and axis say little."]}, "run_times": {"this_property": ["r²SCAN+rVV10 single point with electric field gradients (20 atoms, 81 k-points): 22 s on 16 vCPUs (AMD EPYC).", "r²SCAN+rVV10 single point (20 atoms, 81 k-points): 37 s on 16 vCPUs (AMD EPYC).", "Together these used 16 vCPU-minutes."]}}